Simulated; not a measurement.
{"formula": "Cu6Sn5", "space_group": "C2/c", "property": "dilute substitutional solute", "of": {"solute": "Al"}, "method": {"name": "r²SCAN supercell, relaxed in a fixed cell and corrected for its strain", "program": "dft", "known_error": "In pure non-magnetic metals, plain r²SCAN missed 22 measured heats of solution by 0.13 eV on average and up to 0.5, 32 changes of volume by 0.6 Å³ and up to 3.8, with transition metals' the worst, and 18 bindings with a vacancy by 0.07 eV and up to 0.2, and all three heats at saturation were 0.3 to 0.7 eV too high; no compound was checked."}, "notes": ["One atom of Al took the place of one of Sn or Cu in a supercell of 66 atoms that repeats every 9.8 Å, and the atoms were relaxed in the fixed cell. Each of seven unlike sites was calculated.", "No site between the atoms was calculated. Each relaxation kept its starting symmetry, so a lower form with less would have been missed. Zero-point motion and the entropy of vibrations are left out.", "An element's sites are numbered in the order in which the structure lists them.", "The values leave out spin–orbit coupling.", "The remaining notes are on the crystal's structure and ground state.", "r²SCAN puts grey tin, the reference for Sn, about 0.1 eV per atom too far below white tin, the metal (against the real difference in Mehl et al., arXiv:2010.07168). So a metal's formation energy can be about 0.1 eV too high for each Sn atom, as our fit to measured intermetallics also finds, with a wide scatter. That changes its energy above the hull only where elemental Sn is a competing phase."], "values": {"replaces": "Sn", "site": ["Sn", "4e", 0, 0.8012, 0.25], "heat_of_solution_from_its_element_eV": -0.29, "chemical_potential_of_the_replaced_atom_for_that_heat_from_its_element_eV": 0.0, "heat_of_solution_at_saturation_eV": 0.53, "change_of_volume_Å3_per_solute_atom": -8.3}, "structure": {"cell": {"a": 10.985, "b": 7.275, "c": 9.833, "beta": 98.59}, "sites": [["Cu", "4a", 0, 0, 0], ["Cu", "4e", 0, 0.1616, 0.25], ["Cu", "8f", 0.1014, 0.475, 0.2034], ["Cu", "8f", 0.1937, 0.0045, 0.8915], ["Sn", "4e", 0, 0.8012, 0.25], ["Sn", "8f", 0.1081, 0.3373, 0.4707], ["Sn", "8f", 0.2136, 0.1557, 0.143]], "relaxed_in": "r²SCAN", "starting_structure": "a measured one from the Crystallography Open Database"}, "ground_state": {"method": "r²SCAN", "program": "dft", "energy_above_hull_meV_per_atom": 19, "magnetic_order": "none"}, "notes_on_the_results": {"notes": ["Its heat of solution on Sn1 is −0.29 eV, counted from fcc Al (space group Fm-3m), so dissolving it gives off heat. That is for the growth of the host that favours the solute most, with a chemical potential, counted from the element at 0 K, of 0.00 eV for Sn, in equilibrium with elemental Cu. It would be −0.27 eV on Sn2, −0.17 eV on Sn3, 0.24 eV on Cu1, 0.38 eV on Cu3, 0.39 eV on Cu4 and 0.52 eV on Cu2, in the growth that favours each. At saturation the heat on Sn1 is 0.53 eV, with chemical potentials, counted from the elements at 0 K, of −0.82 eV for Al and 0.00 eV for Sn, in equilibrium with elemental Sn and solid Cu₅Al from Alexandria. That heat depends on how stable solid Cu₅Al really is, for which only a predicted structure was used. The higher that is, the less dissolves.", "Relaxing moves the nearest atoms: 7 Cu by 0.08 Å inwards on average. By the cell's stress and the host's bulk modulus, each atom of Al would shrink the crystal by 8.3 Å³, or 47% of a mean atom's volume. For the fixed cell's strain, 0.01 eV has been taken off its energy there. No moment was put on the solute."]}, "run_times": {"this_property": ["Choice of a supercell: 2 s on 16 vCPUs (AMD EPYC).", "r²SCAN single point, 17 runs: from 42 s (22 atoms, 405 k-points) to 8.7 min (66 atoms, 135 k-points) on 16 vCPUs (AMD EPYC), summing to 61 min.", "r²SCAN relaxation in a fixed cell, 14 runs (66 atoms, 16 k-points): from 46 s to 2.4 min (both of those: 4 steps) on 16 vCPUs (AMD EPYC), summing to 23 min.", "Together these used 23 vCPU-hours.", "Its runs, timed or not, include those on the perfect crystal, but not any shared ones behind its elements' energies and its competing phases."]}}